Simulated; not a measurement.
{"step": "Rh(Me-amd)* + H* → Rh* + HMe-amd*", "abbreviations": {"HMe-amd": "N,N'-dimethylacetamidine, C4H10N2", "Me-amd": "N,N'-dimethylacetamidinate, C4H9N2"}, "face": "RhAl(110)", "about": "Part of a network of reactions for the thermal atomic layer deposition of RhAl on itself. The slab was cut from the crystal at rev-vdW-DF2's lattice (a = 2.990 Å), and is 6.4 Å thick, with its lowest 50% of atoms held and Al and Rh outermost. In rev-vdW-DF2 it had the lowest surface energy of 8 endings of 5 low-index faces that aren't polar, each in its smallest cell, at chemical potentials midway between those of the film's equilibria with its two neighbouring solids. In rev-vdW-DF2's tests of this slab with Cl, CO and an adatom, a finer k-mesh than the energies' moved an energy of adsorption by up to 0.04 eV (2.3%), a wider cell (where the site was the same) by 0.009 eV (0.5%), and more held layers by 0.06 eV (3.7%), where the percentages are of those energies' mean size.", "method": "Plane-wave PAW DFT in our DFT code. rev-vdW-DF2 made the structures and vibrations, from starts that learned potentials proposed, and r²SCAN+rVV10, optB88-vdW and RPBE are single points on those structures. optB88-vdW is close kin to rev-vdW-DF2, so their agreement shows little, and RPBE has no dispersion, so it binds large fragments too weakly. A star marks what is adsorbed. Each fragment is alone in its cell on a clean face, where a film that grows is crowded and rough. Energies are electronic, with no zero-point energy unless they say so. The slab is Al32Rh32, with its lowest 32 atoms held, in a cell of 1.01 nm² by 25 Å, with a dipole correction. Its k-mesh is 2×2 shifted for structures and 3×3 for energies, which are extrapolated from a Gaussian smearing of 0.2 eV. Each energy had a search for lower electronic states. rev-vdW-DF2's also tested for a magnet, and the other methods have spin only where it found one. Wavenumbers are with the slab held still, so by the reduced mass the stretch of a bond to one of its atoms is too low, by up to about half where that atom is much the lighter. Reactants and products are each at their lowest found, and apart, from runs that aren't among those timed here. Atoms count as bonded within 1.22 times the sum of their covalent radii plus 0.1 Å, and hollows of different stacking aren't told apart.", "search": "The learned potential PET-MAD began 64 scans, and refined the lowest. Another learned potential climbed from 32 copies of the lowest tops. DFT tried 3 of the lowest paths, and a lower one may exist. Moves between sites and conformers are taken to be faster than the step. One calculator jumped between all these structures, which is the likely cause of any warning on its trajectory's energy.", "known_errors": ["Against 15 barriers of small molecules on Ru, Rh, Ir and NiAl, derived from measurements (three are those of functionals that match molecular beams, one of them RPBE), the mean absolute error was 0.41 eV (46% of the mean size) in rev-vdW-DF2, 0.50 (55%) in r²SCAN+rVV10, 0.35 (39%) in optB88-vdW and 0.16 (18%) in RPBE. On average rev-vdW-DF2 put the 7 from the gas 0.56 eV (77%) too low, the 5 splittings on the surface 0.29 eV (31%) too low and the 3 recombinations 0.28 eV (22%) too high. In rev-vdW-DF2, 29 differences between them of over 0.2 eV (0.87 on average) were 58% off, and 86% had the right sign. So rev-vdW-DF2 missed our pass mark (0.2 eV and 25%, with differences under 50% off and 85% right in sign). RPBE met it. Trends between faces are barely tested. No measured case had a halogen, a precursor or a large ligand, or was on Mo or a silicide.", "In all 26 whole reactions that were checked against tabulated enthalpies (of metal halides, carbonyls and RuO₄), all four methods put the way from the gaseous precursor to the film too far uphill, by a mean 1.6 to 1.9 eV a molecule (47% to 57% of the mean size). Their spread doesn't show this error, and how it's shared among the steps is unknown.", "A random 162 steps were searched again on PET-MAD alone, about three times as hard and from another seed. In rev-vdW-DF2 its top was over 0.1 eV lower (about 14% of a typical barrier) in 24, and that much higher in 11. Only 10 of the lower ones were converged saddles that lead to the products, and those were at most 0.5 eV lower.", "As a test of the program alone, VASP made r²SCAN+rVV10 single points on the same structures for 1099 steps of smaller fragments without spin. Its barriers differed from our DFT code's by a mean 0.004 eV (0.6% of their mean size), and by at most 0.03."], "outcome": "The top is a saddle that was converged on DFT's forces, with a negative curvature along its mode. DFT relaxations from its two sides gave the structures before and after it. Those could stop at 0.05 eV/Å, so either may be a shelf and no true minimum. It's the highest point of a path of several stages, not all of which DFT followed.", "top_above_the_reactants_eV": {"rev-vdW-DF2": 1.32, "r²SCAN+rVV10": 1.49, "optB88-vdW": 1.36, "RPBE": 1.22, "range": "0.27 eV, 20% of their mean size (0.17 eV without RPBE)"}, "reaction_energy_eV": {"rev-vdW-DF2": 0.41, "r²SCAN+rVV10": 0.5, "optB88-vdW": 0.37, "RPBE": 0.51, "range": "0.14 eV, 31% of their mean size (0.13 eV without RPBE)", "signs": "agree"}, "rates": {"about": "By transition-state theory, at kT/h over the highest in free energy of the top and the two sides, with no tunnelling, diffusion or count of equivalent paths. Where two fragments meet, a constant is per site, and is to be multiplied by both coverages. The adsorbate's atoms vibrate harmonically on a rigid slab, with imaginary modes and those under 50 cm⁻¹ raised to that, which understates the entropy of what is loosely bound.", "°C": [200, 300, 400], "forward": {"rev-vdW-DF2_zero_point_change_to_the_top_eV": -0.03, "rev-vdW-DF2_prefactor_over_the_top_at_300_°C_per_s": "2.0e+13", "log10_rate_constant_per_s": {"rev-vdW-DF2": [-0.5, 2.0, 3.7], "r²SCAN+rVV10": [-2.2, 0.5, 2.5], "optB88-vdW": [-0.8, 1.7, 3.4], "RPBE": [0.6, 2.9, 4.5], "range": [2.8, 2.4, 2.0], "range_without_RPBE": [1.7, 1.5, 1.2]}}, "backward": {"rev-vdW-DF2_zero_point_change_to_the_top_eV": -0.21, "rev-vdW-DF2_prefactor_over_the_top_at_300_°C_per_s": "1.4e+14", "log10_rate_constant_per_s": {"rev-vdW-DF2": [6.5, 8.0, 9.0], "r²SCAN+rVV10": [5.7, 7.3, 8.4], "optB88-vdW": [5.7, 7.3, 8.4], "RPBE": [8.7, 9.7, 10.5], "range": [3.0, 2.4, 2.1], "range_without_RPBE": [0.8, 0.7, 0.6]}}}, "in_rev-vdW-DF2": {"apart": {"Rh(Me-amd)*": "Rh to 2 Al and 2 Rh; N to 1 Al; N to 1 Rh", "H*": "H to 1 Al and 2 Rh", "Rh*": "Rh to 2 Al and 2 Rh", "HMe-amd*": "N to 1 Al and 1 Rh; C to 1 Rh; N to 1 Al"}, "along_the_path": {"before": {"eV_against_the_top_on_the_structures_mesh": -0.75, "parting_Rh1–N12_Å": 2.04, "forming_N12–H17_Å": 3.97, "bonded": "Rh to 2 Al and 2 Rh; N to 1 Rh; H to 1 Al and 2 Rh"}, "top": {"eV_against_the_top_on_the_structures_mesh": 0.0, "parting_Rh1–N12_Å": 2.16, "forming_N12–H17_Å": 1.51, "bonded": "Rh to 2 Al and 2 Rh; N to 1 Rh; H to 1 Rh"}, "after": {"eV_against_the_top_on_the_structures_mesh": -0.58, "parting_Rh1–N12_Å": 2.17, "forming_N12–H17_Å": 1.04, "bonded": "Rh to 2 Al and 2 Rh; N to 1 Rh"}}, "at_the_top": {"bonds_to_the_slab_Å": {"Rh1–Al(s)": [2.32, 2.4], "Rh1–Rh(s)": [2.63, 2.87], "N6–Rh(s)": [2.25], "H17–Rh(s)": [1.76]}, "own_bonds_Å": {"C2–N6": 1.46, "N6–C7": 1.32, "C7–C8": 1.51, "Rh1–N12": 2.16, "C7–N12": 1.36, "N12–C13": 1.46}, "bader_charge_e": -1.03, "bader_charges_e": {"Rh1": -0.77, "C2": 0.31, "N6": -1.09, "C7": 0.98, "C8": 0.02, "N12": -1.02, "C13": 0.32}, "work_function_eV": {"clean": 5.05, "with_it": 3.65}, "d_band_centre_of_the_bonded_atoms_when_clean_eV": -1.61, "largest_move_of_a_slab_atom_Å": 0.24, "wavenumbers_cm-1": "750i 38 58 72 114 119 143 153 161 169 174 204 249 267 329 405 421 514 546 578 766 819 876 954 1000 1026 1079 1091 1099 1128 1134 1337 1350 1374 1405 1415 1421 1437 1441 1455 1457 1498 2850 2906 2906 2955 2973 2978 3011 3013 3072", "structure_Å": "Rh1 0.00 0.00 1.62; C2 -2.59 3.06 2.77; H3 -3.45 3.56 2.28; H4 -1.70 3.68 2.57; H5 -2.78 3.08 3.85; N6 -2.39 1.73 2.22; C7 -2.31 0.71 3.06; C8 -2.74 0.82 4.51; H9 -3.72 1.31 4.59; H10 -2.81 -0.16 4.98; H11 -2.02 1.42 5.09; N12 -1.88 -0.49 2.57; C13 -1.92 -1.70 3.38; H14 -2.94 -1.94 3.72; H15 -1.57 -2.53 2.75; H16 -1.24 -1.64 4.25; H17 -2.75 -0.83 1.38; Al(s) 0.79 1.57 -0.01; Al(s) -1.08 -1.08 -0.13; Rh(s) -1.87 1.49 0.05; Rh(s) 1.64 -1.00 -0.17; Rh(s) -3.62 -0.98 -0.14"}}, "run_times": ["a search for a fragment's poses with the learned potential PET-MAD (80 atoms): 496 s on 16 vCPUs (AMD EPYC).", "a search for a step's saddles with the learned potential PET-MAD (81 atoms): 2,444 s on 16 vCPUs (AMD EPYC).", "rev-vdW-DF2 search for a saddle and its ends in our DFT code, with the learned potential PET-MAD choosing the steps (81 atoms): 9,342 s on 16 vCPUs (Intel Xeon).", "rev-vdW-DF2 relaxation of a slab in our DFT code (64 atoms): 21 s on 16 vCPUs (AMD EPYC).", "rev-vdW-DF2 single point on a slab in our DFT code, with a search for lower electronic states, 3 runs (64 to 81 atoms): 12 to 339 s each on 16 vCPUs (AMD EPYC).", "r²SCAN+rVV10 single point on a slab in our DFT code, with a search for lower electronic states, 2 runs (64 to 81 atoms): 72 to 323 s each on 16 vCPUs (AMD EPYC, Intel Xeon).", "optB88-vdW single point on a slab in our DFT code, with a search for lower electronic states, 2 runs (64 to 81 atoms): 21 to 45 s each on 16 vCPUs (AMD EPYC).", "RPBE single point on a slab in our DFT code, with a search for lower electronic states, 2 runs (64 to 81 atoms): 18 to 32 s each on 16 vCPUs (AMD EPYC).", "searches for saddles and their ends with a learned potential, and not DFT (81 atoms): 20 s on one shared H100.", "rev-vdW-DF2 force constants of an adsorbate by finite differences in our DFT code, 3 runs (81 atoms): 357 to 787 s each on 16 vCPUs (AMD EPYC, Intel Xeon)."]}